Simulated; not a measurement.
{"formula": "CsPrTiSe4", "space_group": "P2_1/m", "property": "band gap", "method": {"name": "HSE06, without phonons or spin–orbit coupling", "program": "our DFT code", "known_error": "In our tests on six semiconductors with 4f electrons in the core, HSE06's gap was narrower than the measured one, mostly an edge of absorption, by 0.35 eV on average and by up to 0.6."}, "notes": ["HSE06's band edges were sought on its k-mesh, at points where the ground state's bands lie at or near their edges, and where its own levels pointed to a narrower gap. So a place that symmetry doesn't fix is usually taken from those bands, and is only rough.", "Real 4f levels can lie within the gap, and absorb light below it.", "Coordinates of k are in the reciprocal axes of the conventional cell.", "The remaining notes are on the crystal's structure and ground state.", "Pr is calculated as trivalent, with its 4f electrons held in the core, so their moment and levels are left out. Its PAW file is pslibrary's, regenerated with an added f projector that was set by agreement with VASP."], "values": {"band_gap_eV": 2.52, "gap_type": "indirect", "valence_top_at": "near k = (0.33, 0, 0.25)", "conduction_bottom_at": "zone-boundary point k = (0.5, 0, 0)", "least_direct_gap_eV": 2.58, "least_direct_gap_at": "near k = (0.38, 0, −0.09)"}, "structure": {"cell": {"a": 6.917, "b": 7.034, "c": 9.791, "beta": 109.32}, "sites": [["Cs", "2e", 0.2331, 0.25, 0.4384], ["Pr", "2e", 0.2767, 0.25, 0.9547], ["Ti", "2e", 0.7138, 0.25, 0.827], ["Se", "2e", 0.9222, 0.25, 0.0709], ["Se", "2e", 0.9166, 0.25, 0.6752], ["Se", "4f", 0.4789, 0.5088, 0.7898]], "relaxed_in": "r²SCAN+rVV10", "starting_structure": "a calculated one from the Alexandria database"}, "ground_state": {"method": "r²SCAN+rVV10", "program": "our DFT code", "energy_above_hull_meV_per_atom": 9, "band_gap_eV": 2.01, "magnetic_order_without_4f_moments": "none"}, "notes_on_the_results": {"notes": ["At their nearest, the two edges' k-points lie 0.19 Å⁻¹ apart."]}, "run_times": {"this_property": ["Our DFT code, HSE06 single point with band energies (14 atoms, 24 k-points, bands at 7 k-points): 7.9 min on 16 vCPUs (Intel Xeon)."]}}